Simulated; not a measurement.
{"what": "Decomposition of CH3CH(OH)CH2NCH2 in the gas", "formula": "C4H9NO", "about": "The first step by which one uncharged molecule falls into two, in the gas, which competes with atomic layer deposition. Routes of several steps, chains of radicals, reactions between molecules and those on surfaces weren't searched, and any of them can be far faster. The molecule is a precursor, a co-reactant or a possible by-product of a cycle that deposits a conductor, and may never have been made. Formulas show which atoms are joined, and no multiple bonds.", "method": {"program": "The DFT code, in Gaussian basis sets, with all electrons and scalar relativity (X2C), but for the values that are marked as in plane waves.", "search": "The learned potential OrbMol-v2 searched each species' shapes, conformers and spins. It also ranked the breaking of every bond outside a ring, and the usual eliminations, in which an atom or group moves through a ring of up to six to another that then leaves. It sought the saddles of up to six with low products. DFT followed the loss of each ligand from a metal, and what the potential found likeliest of the rest. Retro-ene steps, those that break two bonds of a ring, and most within one alkyl group weren't searched.", "structures": "The lowest few forms of each low spin, and the saddles, were relaxed in PBE0-D3(BJ), which also gave the harmonic vibrations. That used x2c-TZVPPall on C and H, and the energies' basis on other atoms.", "energies": "Single points on those structures, each with a search for lower electronic states, in x2c-TZVPPall (quadruple zeta from K on) with added diffuse functions, and with no counterpoise correction. Open shells are unrestricted, and so is a singlet where that lowers it. Each species has the spin that is lowest in ωB97M-V, which is the main method, and a saddle has the molecule's. ωB97M(2) is a double hybrid, which can fail badly for a partly filled d shell.", "CCSD(T)": "On restricted Hartree–Fock orbitals, in x2c-TZVPPall, plus MP2's change on going to x2c-QZVPPall with added diffuse functions. Hf to Hg instead have cc-pwCVTZ-PP and cc-pwCVQZ-PP, with core potentials. The valence is correlated, with any shells just under it. It isn't extrapolated to a complete basis.", "plane_waves": "Four functionals that are used on metals' surfaces are shown for comparison, and enter no rate. They are PAW single points on the same structures and spins, with 10 Å or more between periodic images, and cutoffs centred on 510 or 570 eV. RPBE has no dispersion, and optB88-vdW is close kin to rev-vdW-DF2, so their agreement shows little.", "thermal_terms": "An ideal gas of rigid rotors with unscaled harmonic vibrations, in one conformer. The entropy of modes under about 100 cm⁻¹ is damped by Grimme's formula. All the methods share these terms, and the spin–orbit shift.", "charges_and_bond_orders": "Intrinsic charges come from the DFT code's own form of intrinsic atomic orbitals, and bond orders are Wiberg–Mayer indices in similar orbitals.", "rates": "A channel with a saddle has transition-state theory's rate, with no tunnelling. One without is a rough ceiling, as no path was calculated: the equilibrium constant, times the rate at which its products would rejoin at every collision of hard spheres 5 Å across. That ceiling and kT/h cap every channel. A barrier to rejoining, a change of spin or the need to line up can make the real rate lower by powers of ten. Each is then slowed to 100 Pa of N2 by Lindemann and Hinshelwood's formula, with strong collisions and harmonic states. They're forward rates alone, and an error of 10 kJ/mol changes one 8-fold at 300 °C. The shared entropies' error can be tenfold too, and isn't in the spread."}, "check_against_measurements": "On 36 measured main-group bond enthalpies (nearly all to H, halogens or alkyls, and none of them to Ga or In), ωB97M-V is off by a mean of 10 kJ/mol (3.1%), and passes the marks that were set beforehand. A check on 9 measured activation energies (of β-hydride elimination from alkyls of B, Al and Ga, and of the decay of SiH4, Si2H6 and GeH4) missed its marks, as only 5 gave a saddle in PBE0. With ωB97M-V added for such saddles, 9 of the same cases give one, and ωB97M-V is off by a mean of 10 kJ/mol (6.3%), and most on Si2H6, whose saddle lies under its products. Its changes between like molecules are 83% off, and too few are clear for a verdict. Those had too few cases like this molecule's fastest channel to check it. Against 5 measured rates of silanes' and aluminium alkyls' eliminations at high pressure, the rates were off by a mean factor of 18.1 in ωB97M-V, 19.8 in PBE0-D3(BJ) and 86.0 in r²SCAN-D4. As free-energy barriers, in ωB97M-V, 8 differences between them of over 0.2 eV (0.68 on average) were 29% off, and 100% had the right sign. So ωB97M-V missed our pass mark (tenfold, with differences under 50% off and 85% right in sign). No transition metal's rate was checked, nor the slowing at low pressure.", "searched": {"starts_of_the_molecule": 36, "channels_ranked_by_the_learned_potential": 14, "saddles_sought": 4, "saddles_that_it_found": 3}, "doubts": ["A molecule with a ring or a multiple bond often falls apart fastest by a shift of hydrogen, a retro-ene step or its ring's opening, which the total lacks.", "Some of these results are doubtful; see the notes after them."], "channels": [{"reaction": "CH3CH(OH)CH2NCH2 → CH3CHOH + CH2NCH2", "how": "a covalent bond breaks", "products_less_the_molecule": {"enthalpy_at_298_K_kJ_per_mol": {"ωB97M-V": 313.7, "PBE0-D3(BJ)": 294.2, "r²SCAN-D4": 270.4, "ωB97M(2)": 324.6, "CCSD(T)": 319.1}, "agreement": "They agree on its sign, and span 54 kJ/mol, or 17% of ωB97M-V's.", "the_same_in_plane_waves": {"rev-vdW-DF2": 293.2, "r²SCAN+rVV10": 272.7, "optB88-vdW": 287.2, "RPBE": 250.6}, "PBE0-D3(BJ)_entropy_at_298_K_and_1_bar_J_per_mol_K": 192}, "ceiling_on_the_forward_rate_at_300_°C": {"log10_per_s_in_100_Pa_of_N2": {"ωB97M-V": -8.5, "PBE0-D3(BJ)": -6.7, "r²SCAN-D4": -4.6, "ωB97M(2)": -9.5, "CCSD(T)": -9.0}, "in_ωB97M-V": {"at_high_pressure": {"log10_per_s": -8.5, "Arrhenius_energy_kJ_per_mol": 315, "log10_of_the_prefactor_per_s": 20.2}, "log10_of_the_share_of_10_Pa_of_this_reactant_that_this_step_alone_would_split_at_equilibrium": -7.2}}}, {"reaction": "CH3CH(OH)CH2NCH2 → CH3CH(CH2)OH + CH2N", "how": "a covalent bond breaks", "products_less_the_molecule": {"enthalpy_at_298_K_kJ_per_mol": {"ωB97M-V": 317.9, "PBE0-D3(BJ)": 309.4, "r²SCAN-D4": 285.4, "ωB97M(2)": 323.7, "CCSD(T)": 316.1}, "agreement": "They agree on its sign, and span 38 kJ/mol, or 12% of ωB97M-V's.", "the_same_in_plane_waves": {"rev-vdW-DF2": 314.3, "r²SCAN+rVV10": 288.0, "optB88-vdW": 305.0, "RPBE": 271.4}, "PBE0-D3(BJ)_entropy_at_298_K_and_1_bar_J_per_mol_K": 191}, "ceiling_on_the_forward_rate_at_300_°C": {"log10_per_s_in_100_Pa_of_N2": {"ωB97M-V": -8.9, "PBE0-D3(BJ)": -8.1, "r²SCAN-D4": -5.9, "ωB97M(2)": -9.4, "CCSD(T)": -8.7}, "in_ωB97M-V": {"at_high_pressure": {"log10_per_s": -8.9, "Arrhenius_energy_kJ_per_mol": 319, "log10_of_the_prefactor_per_s": 20.2}, "log10_of_the_share_of_10_Pa_of_this_reactant_that_this_step_alone_would_split_at_equilibrium": -7.4}}}, {"reaction": "CH3CH(OH)CH2NCH2 → CH3CHCHNCH2 + H2O", "how": "H moves from C to O through a ring of 4 atoms, and the bond between that O and C breaks", "products_less_the_molecule": {"enthalpy_at_298_K_kJ_per_mol": {"ωB97M-V": 43.4, "PBE0-D3(BJ)": 44.0, "r²SCAN-D4": 37.7, "ωB97M(2)": 43.6, "CCSD(T)": 37.7}, "agreement": "They agree on its sign, and span 6 kJ/mol, or 15% of ωB97M-V's.", "the_same_in_plane_waves": {"rev-vdW-DF2": 33.3, "r²SCAN+rVV10": 41.5, "optB88-vdW": 31.9, "RPBE": 3.5}, "PBE0-D3(BJ)_entropy_at_298_K_and_1_bar_J_per_mol_K": 155}, "saddle": {"notes": "It's the lowest of 32 tries with the learned potential, refined in PBE0-D3(BJ). Only the potential's own saddle, which lies close by, was followed downhill to both sides.", "over_the_molecule": {"enthalpy_at_298_K_kJ_per_mol": {"ωB97M-V": 258.1, "PBE0-D3(BJ)": 247.2, "r²SCAN-D4": 231.9, "ωB97M(2)": 263.2, "CCSD(T)": 266.2}, "agreement": "They agree on its sign, and span 34 kJ/mol, or 13% of ωB97M-V's.", "the_same_in_plane_waves": {"rev-vdW-DF2": 216.5, "r²SCAN+rVV10": 233.3, "optB88-vdW": 221.1, "RPBE": 213.6}, "PBE0-D3(BJ)_entropy_at_298_K_and_1_bar_J_per_mol_K": 3}, "in_PBE0-D3(BJ)": {"imaginary_wavenumber_cm⁻¹": 1832, "breaking": [{"bond": "C–H", "length_Å": 1.471, "PBE0_order": 0.35}, {"bond": "C–O", "length_Å": 1.772, "PBE0_order": 0.55}], "forming": [{"bond": "O–H", "length_Å": 1.206, "PBE0_order": 0.42}], "atoms_Å": "C 0.000 0.000 0.000; H -0.468 0.694 0.692; H 0.292 -0.985 0.384; N 0.188 0.356 -1.201; C 0.812 -0.493 -2.111; H 0.937 -1.548 -1.854; H 2.045 0.160 -2.577; C 0.660 -0.169 -3.504; H 0.007 0.669 -3.731; C 0.736 -1.243 -4.532; H -0.226 -1.763 -4.553; H 1.507 -1.971 -4.276; H 0.940 -0.846 -5.524; O 2.231 0.634 -3.669; H 2.093 1.587 -3.596"}}, "forward_rate_at_300_°C": {"log10_per_s_in_100_Pa_of_N2": {"ωB97M-V": -10.2, "PBE0-D3(BJ)": -9.2, "r²SCAN-D4": -7.8, "ωB97M(2)": -10.7, "CCSD(T)": -10.9}, "in_ωB97M-V": {"at_high_pressure": {"log10_per_s": -10.2, "Arrhenius_energy_kJ_per_mol": 265, "log10_of_the_prefactor_per_s": 14.0}, "log10_of_the_share_of_10_Pa_of_this_reactant_that_this_step_alone_would_split_at_equilibrium": 0.0}}}, {"reaction": "CH3CH(OH)CH2NCH2 → CH2CHCH2NCH2 + H2O", "how": "H moves from C to O through a ring of 4 atoms, and the bond between that O and C breaks", "products_less_the_molecule": {"enthalpy_at_298_K_kJ_per_mol": {"ωB97M-V": 70.4, "PBE0-D3(BJ)": 79.2, "r²SCAN-D4": 75.7, "ωB97M(2)": 71.2, "CCSD(T)": 64.6}, "agreement": "They agree on its sign, and span 15 kJ/mol, or 21% of ωB97M-V's.", "the_same_in_plane_waves": {"rev-vdW-DF2": 70.0, "r²SCAN+rVV10": 79.2, "optB88-vdW": 67.7, "RPBE": 43.6}, "PBE0-D3(BJ)_entropy_at_298_K_and_1_bar_J_per_mol_K": 159}, "saddle": {"notes": "It's the lowest of 40 tries with the learned potential, refined in PBE0-D3(BJ). Only the potential's own saddle, which lies close by, was followed downhill to both sides.", "over_the_molecule": {"enthalpy_at_298_K_kJ_per_mol": {"ωB97M-V": 271.6, "PBE0-D3(BJ)": 269.0, "r²SCAN-D4": 253.7, "ωB97M(2)": 275.7, "CCSD(T)": 278.1}, "agreement": "They agree on its sign, and span 24 kJ/mol, or 9% of ωB97M-V's.", "the_same_in_plane_waves": {"rev-vdW-DF2": 238.5, "r²SCAN+rVV10": 255.1, "optB88-vdW": 240.9, "RPBE": 236.6}, "PBE0-D3(BJ)_entropy_at_298_K_and_1_bar_J_per_mol_K": 3}, "in_PBE0-D3(BJ)": {"imaginary_wavenumber_cm⁻¹": 1961, "breaking": [{"bond": "C–H", "length_Å": 1.392, "PBE0_order": 0.42}, {"bond": "C–O", "length_Å": 1.901, "PBE0_order": 0.46}], "forming": [{"bond": "O–H", "length_Å": 1.264, "PBE0_order": 0.38}], "atoms_Å": "C 0.000 0.000 0.000; H -0.045 0.834 0.698; H 0.947 -0.548 -0.076; N -1.017 -0.287 -0.680; C -0.907 -1.389 -1.600; H -1.705 -2.105 -1.364; H 0.051 -1.924 -1.535; C -1.146 -0.970 -3.009; H -1.874 -0.174 -3.125; C -0.855 -1.817 -4.103; H -0.459 -2.804 -3.890; H 0.148 -0.852 -4.108; H -1.470 -1.730 -4.990; O 0.411 0.082 -3.298; H 0.233 0.970 -3.626"}}, "forward_rate_at_300_°C": {"log10_per_s_in_100_Pa_of_N2": {"ωB97M-V": -11.5, "PBE0-D3(BJ)": -11.3, "r²SCAN-D4": -9.9, "ωB97M(2)": -11.9, "CCSD(T)": -12.1}, "in_ωB97M-V": {"at_high_pressure": {"log10_per_s": -11.5, "Arrhenius_energy_kJ_per_mol": 277, "log10_of_the_prefactor_per_s": 13.8}, "log10_of_the_share_of_10_Pa_of_this_reactant_that_this_step_alone_would_split_at_equilibrium": 0.0}}}, {"reaction": "CH3CH(OH)CH2NCH2 → CH3C(CH2)OH + CH2NH", "how": "an elimination", "products_less_the_molecule": {"enthalpy_at_298_K_kJ_per_mol": {"ωB97M-V": 62.7, "PBE0-D3(BJ)": 71.7, "r²SCAN-D4": 63.2, "ωB97M(2)": 66.4, "CCSD(T)": 63.7}, "agreement": "They agree on its sign, and span 9 kJ/mol, or 14% of ωB97M-V's.", "the_same_in_plane_waves": {"rev-vdW-DF2": 61.9, "r²SCAN+rVV10": 66.4, "optB88-vdW": 59.3, "RPBE": 30.6}, "PBE0-D3(BJ)_entropy_at_298_K_and_1_bar_J_per_mol_K": 168}, "saddle": "In 48 tries the learned potential found no saddle that joins these, which doesn't show that there is none. It has no rate."}], "these_channels_together": {"conditions": "10 Pa of the vapour in 100 Pa of N2. In ωB97M-V at 300 °C the fastest is CH3CH(OH)CH2NCH2 → CH3CHOH + CH2NCH2, which has only a ceiling. It's for single molecules, with no oligomer counted.", "fastest_of_them_at_300_°C": {"ωB97M-V": "CH3CH(OH)CH2NCH2 → CH3CHOH + CH2NCH2", "PBE0-D3(BJ)": "CH3CH(OH)CH2NCH2 → CH3CHOH + CH2NCH2", "r²SCAN-D4": "CH3CH(OH)CH2NCH2 → CH3CHOH + CH2NCH2", "ωB97M(2)": "CH3CH(OH)CH2NCH2 → CH3CH(CH2)OH + CH2N", "CCSD(T)": "CH3CH(OH)CH2NCH2 → CH3CH(CH2)OH + CH2N"}, "log10_of_the_ceiling_on_the_forward_rate_per_s": {"100 °C": {"ωB97M-V": -23.0, "PBE0-D3(BJ)": -21.0, "r²SCAN-D4": -17.8, "ωB97M(2)": -23.7, "CCSD(T)": -23.8}, "200 °C": {"ωB97M-V": -14.4, "PBE0-D3(BJ)": -12.4, "r²SCAN-D4": -9.8, "ωB97M(2)": -15.3, "CCSD(T)": -14.6}, "300 °C": {"ωB97M-V": -8.3, "PBE0-D3(BJ)": -6.7, "r²SCAN-D4": -4.6, "ωB97M(2)": -9.1, "CCSD(T)": -8.5}, "400 °C": {"ωB97M-V": -4.1, "PBE0-D3(BJ)": -2.7, "r²SCAN-D4": -1.0, "ωB97M(2)": -4.7, "CCSD(T)": -4.2}}, "spread_across_methods_in_powers_of_ten": {"100 °C": 6.0, "200 °C": 5.5, "300 °C": 4.6, "400 °C": 3.8}, "°C_at_which_the_ceiling_on_the_forward_rate_reaches_0.01_per_s": {"ωB97M-V": 465, "PBE0-D3(BJ)": 420, "r²SCAN-D4": 370, "ωB97M(2)": 485, "CCSD(T)": 465}, "°C_at_which_CH3CH(OH)CH2NCH2 → CH3CHOH + CH2NCH2_alone_would_split_1%_of_10_Pa_of_its_reactant_at_equilibrium": {"ωB97M-V": 620, "PBE0-D3(BJ)": 565, "r²SCAN-D4": 500, "ωB97M(2)": 655, "CCSD(T)": 635}}, "species": [{"species": "CH3CH(OH)CH2NCH2", "spin_in_ωB97M-V": "singlet", "in_PBE0-D3(BJ)": {"bond_lengths_Å": {"C–H": [1.09, 1.1], "C–N": [1.26, 1.44], "C–C": [1.51, 1.52], "C–O": [1.41], "O–H": [0.96]}, "dipole_moment_D": 2.94, "highest_filled_level_eV": -7.59, "orbital_gap_eV": 6.8, "zero_point_energy_kJ_per_mol": 342.9, "entropy_at_298_K_J_per_mol_K": 346, "atoms_Å": "C 0.000 0.000 0.000; H -0.128 0.802 0.725; H -0.491 -0.958 0.211; N 0.693 0.202 -1.029; C 0.843 -0.863 -1.990; H 0.192 -1.723 -1.777; H 1.886 -1.195 -1.962; C 0.569 -0.312 -3.385; H -0.486 -0.001 -3.422; C 0.821 -1.343 -4.458; H 0.165 -2.206 -4.331; H 1.859 -1.680 -4.422; H 0.637 -0.911 -5.442; O 1.401 0.799 -3.631; H 1.405 1.319 -2.820"}}, {"species": "CH2NCH2", "spin_in_ωB97M-V": "doublet", "in_PBE0-D3(BJ)": {"bond_lengths_Å": {"C–H": [1.08, 1.09], "C–N": [1.31]}, "atoms_Å": "C 0.000 0.000 0.000; H 0.970 0.055 0.503; H -0.132 0.522 -0.940; N -1.008 -0.677 0.498; C -0.855 -1.313 1.636; H 0.088 -1.298 2.189; H -1.691 -1.871 2.042"}}, {"species": "CH3CHOH", "spin_in_ωB97M-V": "doublet", "in_PBE0-D3(BJ)": {"bond_lengths_Å": {"C–H": [1.09, 1.1], "C–C": [1.47], "C–O": [1.37], "O–H": [0.96]}, "atoms_Å": "C 0.000 0.000 0.000; H -0.236 0.514 -0.944; H 0.138 0.775 0.759; H -0.866 -0.601 0.277; C 1.200 -0.850 -0.108; H 1.144 -1.857 -0.511; O 2.364 -0.166 -0.320; H 3.085 -0.787 -0.428"}}, {"species": "CH3CH(CH2)OH", "spin_in_ωB97M-V": "doublet", "in_PBE0-D3(BJ)": {"bond_lengths_Å": {"C–H": [1.08, 1.09, 1.1], "C–C": [1.48, 1.52], "C–O": [1.42], "O–H": [0.96]}, "atoms_Å": "C 0.000 0.000 0.000; H -0.294 1.018 0.220; H 0.820 -0.172 -0.687; C -0.829 -1.148 0.438; H -1.382 -0.865 1.346; C -1.839 -1.573 -0.617; H -2.407 -2.434 -0.259; H -2.532 -0.760 -0.835; H -1.323 -1.852 -1.537; O -0.029 -2.294 0.706; H 0.684 -2.027 1.289"}}, {"species": "CH2N", "spin_in_ωB97M-V": "doublet", "in_PBE0-D3(BJ)": {"bond_lengths_Å": {"C–H": [1.1], "C–N": [1.24]}, "atoms_Å": "C 0.000 0.000 0.000; H -0.014 0.587 0.927; H -0.360 -1.035 0.055; N 0.405 0.485 -1.063"}}, {"species": "CH3CHCHNCH2", "spin_in_ωB97M-V": "singlet", "in_PBE0-D3(BJ)": {"bond_lengths_Å": {"C–H": [1.09, 1.1], "C–N": [1.27, 1.39], "C–C": [1.33, 1.48]}, "atoms_Å": "C 0.000 0.000 0.000; H 0.783 0.690 -0.302; H -1.015 0.401 0.117; N 0.288 -1.217 0.200; C -0.733 -2.076 0.585; H -1.740 -1.662 0.698; C -0.500 -3.367 0.812; H 0.520 -3.717 0.683; C -1.531 -4.351 1.227; H -1.273 -4.810 2.185; H -2.514 -3.888 1.324; H -1.607 -5.167 0.503"}}, {"species": "H2O", "spin_in_ωB97M-V": "singlet", "in_PBE0-D3(BJ)": {"bond_lengths_Å": {"O–H": [0.96]}, "atoms_Å": "O 0.000 0.000 0.000; H 0.387 0.225 -0.847; H -0.106 -0.952 -0.023"}}, {"species": "CH2CHCH2NCH2", "spin_in_ωB97M-V": "singlet", "in_PBE0-D3(BJ)": {"bond_lengths_Å": {"C–H": [1.08, 1.09, 1.1], "C–C": [1.32, 1.5], "C–N": [1.26, 1.44]}, "atoms_Å": "C 0.000 0.000 0.000; H 0.824 -0.326 0.622; H -0.631 -0.761 -0.442; C -0.224 1.285 -0.225; H -1.053 1.587 -0.859; C 0.577 2.418 0.333; H -0.087 3.082 0.912; H 0.957 3.015 -0.506; N 1.712 1.981 1.102; C 1.789 2.357 2.299; H 1.034 2.996 2.778; H 2.639 2.045 2.904"}}, {"species": "CH3C(CH2)OH", "spin_in_ωB97M-V": "singlet", "in_PBE0-D3(BJ)": {"bond_lengths_Å": {"C–H": [1.08, 1.09], "C–C": [1.33, 1.49], "C–O": [1.36], "O–H": [0.96]}, "atoms_Å": "C 0.000 0.000 0.000; H 0.723 0.338 -0.733; H 0.051 -1.029 0.321; C -0.925 0.815 0.500; C -1.948 0.435 1.509; H -2.951 0.599 1.110; H -1.843 -0.609 1.794; H -1.848 1.060 2.399; O -1.053 2.122 0.146; H -0.379 2.339 -0.503"}}, {"species": "CH2NH", "spin_in_ωB97M-V": "singlet", "in_PBE0-D3(BJ)": {"bond_lengths_Å": {"C–H": [1.09], "C–N": [1.26], "N–H": [1.02]}, "atoms_Å": "C 0.000 0.000 0.000; H 0.101 -1.061 0.230; H -1.002 0.346 -0.276; N 1.021 0.737 0.068; H 0.791 1.702 -0.169"}}], "relaxed_again_in_plane_waves": {"method": "From the same search, relaxed in rev-vdW-DF2 with the spin held, and with vibrations by finite differences. Its entropy is harmonic, at 1 bar, with softer modes raised to 50 cm⁻¹.", "species": [{"species": "CH3CH(OH)CH2NCH2", "in_rev-vdW-DF2": {"spin": "singlet", "entropy_at_298_K_J_per_mol_K": 344, "wavenumbers_cm⁻¹_(imaginary_as_negative)": "96 115 223 228 335 421 468 497 522 687 840 897 914 974 1017 1048 1096 1123 1177 1224 1259 1288 1318 1355 1393 1412 1436 1446 1450 1678 2848 2870 2895 2950 2951 3020 3030 3043 3591"}}]}, "notes_on_the_results": {"doubts": ["The total lacks CH3CH(OH)CH2NCH2 → CH3C(CH2)OH + CH2NH, which has no rate but may be faster."]}, "run_times": ["search over shapes, conformers and spins, with the learned potential OrbMol-v2, 10 runs (3 to 15 atoms): 12 to 65 s each on 4 vCPUs (AMD EPYC, Intel Xeon).", "rev-vdW-DF2 relaxations and vibrations in plane waves, in the DFT code (15 atoms): 1,590 s on 8 vCPUs (AMD EPYC).", "single points in four functionals in plane waves, in the DFT code, 13 runs (3 to 15 atoms): 37 to 264 s each on 8 vCPUs (AMD EPYC).", "PBE0-D3(BJ) relaxations and vibrations, in the DFT code, 10 runs (3 to 15 atoms): 7 to 99 s each on 4 vCPUs (AMD EPYC).", "single points in four functionals, with PBE0's charges and bond orders, in the DFT code, 12 runs (3 to 15 atoms): 7 to 112 s each on 4 vCPUs (AMD EPYC).", "survey of the ways to fall apart, with the learned potential OrbMol-v2 (15 atoms): 50 s on 4 vCPUs (AMD EPYC).", "CCSD(T) in a triple-zeta basis, and MP2 in a quadruple-zeta one, in the DFT code, 3 runs (15 atoms): 41 to 62 s each on 16 vCPUs (AMD EPYC).", "CCSD(T) in a triple-zeta basis, and MP2 in a quadruple-zeta one, in the DFT code, 4 runs (3 to 7 atoms): 3 to 31 s each on 4 vCPUs (AMD EPYC).", "CCSD(T) in a triple-zeta basis, and MP2 in a quadruple-zeta one, in the DFT code, 5 runs (8 to 12 atoms): 13 to 89 s each on 8 vCPUs (AMD EPYC).", "search for a saddle point, with the learned potential OrbMol-v2, 4 runs (15 atoms): 222 to 285 s each on 4 vCPUs (AMD EPYC).", "PBE0-D3(BJ) saddle search and vibrations, in the DFT code, 2 runs (15 atoms): 101 to 108 s each on 4 vCPUs (AMD EPYC)."]}